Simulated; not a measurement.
{"formula": "CaY2S4", "space_group": "Pnma", "property": "point defect", "of": {"defect": "S vacancy", "site": ["S", "4c", 0.0288, 0.25, 0.8824]}, "method": {"name": "r²SCAN supercell at one k-point, searched from several starting structures in PBEsol, corrected for its size, and set against HSE06's band edges", "program": "VASP 6.6.1, with our DFT code for the band edges and the permittivity, and pydefect 0.10.1 for the correction", "known_error": "Seven anion vacancies' levels were 0.6 eV from measured ones on average; formation energies were 0.5 eV off for Schottky and Frenkel pairs, nearly all in halides, and a like calculation of neutral oxygen vacancies was 0.8 eV off."}, "notes": ["The remaining notes are on the crystal's structure and ground state.", "The gap in r²SCAN is typically 20 to 30% too narrow, by our tests."], "caution": "Some of these results are doubtful; see the notes after them.", "structure": {"cell": {"a": 12.997, "b": 3.898, "c": 13.133}, "sites": [["Ca", "4c", 0.1298, 0.25, 0.0819], ["Y", "4c", 0.3541, 0.25, 0.2967], ["Y", "4c", 0.3917, 0.25, 0.9168], ["S", "4c", 0.0288, 0.25, 0.8824], ["S", "4c", 0.2442, 0.25, 0.4744], ["S", "4c", 0.2821, 0.25, 0.737], ["S", "4c", 0.4672, 0.25, 0.1173]], "relaxed_in": "r²SCAN", "starting_structure": "a calculated one from the Materials Project"}, "values": {"host_band_gap_eV": 2.47, "stable_charges": [2, 1], "further_charges_may_be_stable": true, "transition_levels": [{"charges": "+2/+1", "above_valence_band_eV": null, "below_conduction_band_eV": null}], "formation_energy_with_fermi_level_at_valence_band_top_eV": {"+2": -2.25, "+1": null}, "formation_energy_with_fermi_level_in_mid_gap_eV": 0.22, "growth_for_these_energies": {"favours_the_defect": "most", "chemical_potentials_from_elements_at_0_K_eV": {"S": -2.71}, "in_equilibrium_with": ["solid CaS from the Materials Project", "solid Y₅S₆ from Alexandria"]}, "opposite_growth": {"chemical_potentials_from_elements_at_0_K_eV": {"S": 0.0}, "in_equilibrium_with": ["elemental S"], "adds_to_formation_energy_eV": 2.71}, "unpaired_electrons": {"+2": 0, "+1": 1}}, "ground_state": {"method": "r²SCAN", "program": "our DFT code", "energy_above_hull_meV_per_atom": 0, "magnetic_order": "none"}, "notes_on_the_results": {"notes": ["Charges from +2 to 0 were calculated, in a supercell of 84 atoms whose images lie 11.7 Å apart. There, at one mean-value k-point, away from Γ, VASP relaxed seven defect structures with PBEsol, and then, with r²SCAN, the best at each charge that the defect held. A relaxation stops, often at its first step in the second functional, once it is predicted to gain under 4 meV more in the first or 8 meV in the second, and that gain is counted. One that runs out of steps may have up to 50 meV left. The size correction (after Kumagai and Oba) uses a static permittivity of 14.3 to 15.5 by axis. Of three sites it is on the one that is lowest at a charge of +2, by 0.17 and 0.40 eV in PBEsol. Its other charges were started only there, and on another site its levels may differ. Of the four sites that S has, only three were calculated.", "Aligned by the mean electrostatic potential, HSE06's valence-band top lies 0.37 eV below r²SCAN's, and its conduction-band bottom 0.15 eV above r²SCAN's, whose gap is 1.94 eV with the supercell's settings. Unless it is said below, a deep level stays put while those edges move, so its depth changes by that edge's shift.", "It isn't known whether the defect can turn negative.", "At a charge of +2, its 2 nearest Y (at first 2.72 Å away) move about 0.25 Å outwards, and its 3 nearest Ca (at first 2.88 to 2.93 Å away) move about 0.25 Å outwards. At a charge of +1 the defect has the localised electron. It is shared by two Y, which close from 4.27 to 4.06 Å and hold 26% of its orbital each.", "The following capture's numbers are only for information, and aren't settled, since the energy of one of its two charges isn't. At a charge of +1 the defect can capture a hole from the valence-band top, which frees 1.84 eV. The atoms then move, by 3.0 amu^½ Å in mass-weighted distance, and give 0.57 eV to phonons, so the emission peaks at 1.27 eV. Of that relaxation, 0.17 eV is the correction for the cell's size, mostly for the ions' polarisation beyond it. The motion and its forces are only those within the cell. By the forces that set off that motion, the phonons' mean energy is 27 meV, and so the Huang–Rhys factor is 21. That makes the band 0.29 eV wide at half its height in the cold, and 0.42 eV at 300 K. The two states' parabolas cross 0.72 eV up, which is the classical barrier to capture without light. Any error in HSE06's gap passes into these energies.", "At a charge of +1 the electron is loosely trapped. In our tests such ones came out up to 1.1 eV deeper than in HSE06, so that charge's energy and levels aren't settled. Whether a charge more negative than +1 is stable isn't known, since that turns on an energy that this method can't give.", "These numbers aren't settled, and are only for information. With the Fermi level at the valence-band top, the formation energy came out at −0.41 eV at a charge of +1 and 2.02 eV or less at 0. A bound isn't a run's energy, but that of the next charge with a weakly bound carrier added. A localised carrier's energy is from an orbital of the distorted cell without it, and moves with its band edge from r²SCAN to HSE06. Counted from the valence-band top, the runs put the level (+2/+1) at 1.84 eV.", "With the Fermi level less than 1.13 eV above the valence-band top its energy is below zero, so it would form until it had pushed the Fermi level back.", "HSE06 often makes so wide a gap too narrow, by a few tenths of an eV or, in the widest, by over 2 eV, so levels may lie further from one edge or both than is given, and one just inside the true gap may be missed. The edges' error also passes into the formation energies of charged states, and of those with a shallow or localised carrier.", "The remaining notes are on the crystal's structure and ground state.", "Learned potentials relaxed some other structures of this formula and put them higher, and DFT didn't calculate them, so one may still be lower."]}, "run_times": {"this_property": ["Our DFT code, r²SCAN single point (28 atoms, 20 k-points): 20 s on 4 vCPUs (AMD EPYC).", "Our DFT code, HSE06 single point (28 atoms, 24 k-points): 3.9 min on 32 vCPUs (AMD EPYC).", "Our DFT code, r²SCAN single point with band energies (28 atoms, 32 k-points, bands at 4 k-points): 10 s on 16 vCPUs (AMD EPYC).", "Our DFT code, r²SCAN DFPT Γ-point phonons, permittivity and Born charges with their ground state (28 atoms, 24 k-points, further k-points of its own for the field's response): 3.6 min on 16 vCPUs (AMD EPYC).", "pydefect, finite-size charge corrections, 11 runs: 2 to 4 s each on 4 vCPUs, summing to 24 s.", "Its runs, timed or not, include those on the perfect crystal, and any on an element, but not those behind its hull of competing phases."]}}